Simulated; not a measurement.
{"formula": "Ca2ScOsO6", "space_group": "P2_1/c", "property": "infrared spectrum", "method": {"name": "r²SCAN, from the harmonic vibrations at Γ and the Born charges, with those charges from Berry phases, and with the electronic permittivity in HSE06", "program": "dft", "known_error": "In our tests of r²SCAN on 200 measured infrared and Raman lines of 41 crystals, half of the frequencies were within 1.6% and nine in ten within 7%, soft ones worst, but no intensity was compared with a measurement; none of those tests was on a magnet."}, "notes": ["In our tests HSE06's electronic permittivity was 5% below the measured one in MnO, and 7 to 25% below PBEsol+U's in four oxides.", "By symmetry, the optical modes are 12Ag + 12Bg, seen in Raman spectra alone; and 17Au + 16Bu, seen in infrared spectra alone.", "Only a few kinds of bond are examined in naming a mode's motion, so it may also stretch others.", "The lines are at their harmonic, transverse frequencies. Stability away from Γ wasn't calculated. Intensities are areas, averaged over directions and for a mole of the formula as it's written. A relative one has the largest as 100, and is null where symmetry forbids the line. Brackets give the direction of the field that is absorbed. Only the main shares of the kinetic energy are given.", "The values leave out spin–orbit coupling.", "The remaining notes are on the crystal's structure and ground state.", "With spin–orbit coupling a gap in r²SCAN is usually too narrow, so it needn't be nearer the real one than the gap without.", "The magnetic orders were compared without spin–orbit coupling, which is strong on Os, and can change which is lowest.", "r²SCAN can choose the wrong magnetic order, or give one to a crystal that really has none."], "caution": "Some of these results are doubtful; see the notes after them.", "values": {"infrared_active_lines": 33, "strongest_line_cm-1": 551, "its_intensity_km_per_mol": 1783, "total_intensity_km_per_mol": 12706, "highest_polar_longitudinal_frequency_cm-1": 772, "lines": [{"frequency_cm-1": 102, "symmetry": "Au (∥ b)", "relative_intensity": 0, "raman_active": false, "kinetic_energy": "Os 59%, O 21%"}, {"frequency_cm-1": 115, "symmetry": "Bu (⊥ b)", "relative_intensity": 2, "raman_active": false, "kinetic_energy": "Os 69%, O 21%"}, {"frequency_cm-1": 145, "symmetry": "Au (∥ b)", "relative_intensity": 0, "raman_active": false, "kinetic_energy": "Os 79%"}, {"frequency_cm-1": 154, "symmetry": "Ag", "relative_intensity": null, "raman_active": true, "kinetic_energy": "O 74%, Ca 26%"}, {"frequency_cm-1": 155, "symmetry": "Au (∥ b)", "relative_intensity": 1, "raman_active": false, "kinetic_energy": "Ca 73%"}, {"frequency_cm-1": 166, "symmetry": "Bu (⊥ b)", "relative_intensity": 3, "raman_active": false, "kinetic_energy": "Ca 65%, Sc 26%"}, {"frequency_cm-1": 170, "symmetry": "Au (∥ b)", "relative_intensity": 2, "raman_active": false, "kinetic_energy": "Ca 71%, Sc 17%"}, {"frequency_cm-1": 171, "symmetry": "Bu (⊥ b)", "relative_intensity": 21, "raman_active": false, "kinetic_energy": "Ca 67%, Os 17%"}, {"frequency_cm-1": 172, "symmetry": "Ag", "relative_intensity": null, "raman_active": true, "kinetic_energy": "Ca 86%"}, {"frequency_cm-1": 177, "symmetry": "Bg", "relative_intensity": null, "raman_active": true, "kinetic_energy": "Ca 82%, O 18%"}, {"frequency_cm-1": 182, "symmetry": "Ag", "relative_intensity": null, "raman_active": true, "kinetic_energy": "Ca 87%"}, {"frequency_cm-1": 189, "symmetry": "Bg", "relative_intensity": null, "raman_active": true, "kinetic_energy": "O 77%, Ca 23%"}, {"frequency_cm-1": 199, "symmetry": "Bu (⊥ b)", "relative_intensity": 15, "raman_active": false, "kinetic_energy": "Ca 64%, Os 16%"}, {"frequency_cm-1": 210, "symmetry": "Bg", "relative_intensity": null, "raman_active": true, "kinetic_energy": "O 75%, Ca 25%"}, {"frequency_cm-1": 213, "symmetry": "Au (∥ b)", "relative_intensity": 10, "raman_active": false, "kinetic_energy": "Ca 70%, Os 21%"}, {"frequency_cm-1": 223, "symmetry": "Bg", "relative_intensity": null, "raman_active": true, "kinetic_energy": "Ca 61%, O 39%"}, {"frequency_cm-1": 239, "symmetry": "Bg", "relative_intensity": null, "raman_active": true, "kinetic_energy": "Ca 77%, O 23%"}, {"frequency_cm-1": 250, "symmetry": "Au (∥ b)", "relative_intensity": 15, "raman_active": false, "kinetic_energy": "Sc 59%, O 34%"}, {"frequency_cm-1": 252, "symmetry": "Ag", "relative_intensity": null, "raman_active": true, "kinetic_energy": "Ca 75%, O 25%"}, {"frequency_cm-1": 265, "symmetry": "Au (∥ b)", "relative_intensity": 1, "raman_active": false, "kinetic_energy": "O 86%"}, {"frequency_cm-1": 271, "symmetry": "Ag", "relative_intensity": null, "raman_active": true, "kinetic_energy": "O 91%"}, {"frequency_cm-1": 278, "symmetry": "Bu (⊥ b)", "relative_intensity": 57, "raman_active": false, "kinetic_energy": "O 45%, Sc 38%"}, {"frequency_cm-1": 286, "symmetry": "Bu (⊥ b)", "relative_intensity": 56, "raman_active": false, "kinetic_energy": "Sc 47%, O 38%"}, {"frequency_cm-1": 294, "symmetry": "Au (∥ b)", "relative_intensity": 13, "raman_active": false, "kinetic_energy": "O 80%, Sc 16%"}, {"frequency_cm-1": 299, "symmetry": "Bu (⊥ b)", "relative_intensity": 7, "raman_active": false, "kinetic_energy": "O 44%, Sc 34%"}, {"frequency_cm-1": 304, "symmetry": "Au (∥ b)", "relative_intensity": 10, "raman_active": false, "kinetic_energy": "Sc 57%, O 34%"}, {"frequency_cm-1": 305, "symmetry": "Ag", "relative_intensity": null, "raman_active": true, "kinetic_energy": "O 89%"}, {"frequency_cm-1": 305, "symmetry": "Bu (⊥ b)", "relative_intensity": 2, "raman_active": false, "kinetic_energy": "O 50%, Sc 19%, Ca 17%"}, {"frequency_cm-1": 313, "symmetry": "Bu (⊥ b)", "relative_intensity": 18, "raman_active": false, "kinetic_energy": "O 59%, Sc 32%"}, {"frequency_cm-1": 317, "symmetry": "Bg", "relative_intensity": null, "raman_active": true, "kinetic_energy": "O 82%, Ca 18%"}, {"frequency_cm-1": 320, "symmetry": "Au (∥ b)", "relative_intensity": 41, "raman_active": false, "kinetic_energy": "O 46%, Sc 31%, Ca 17%"}, {"frequency_cm-1": 345, "symmetry": "Au (∥ b)", "relative_intensity": 45, "raman_active": false, "kinetic_energy": "O 57%, Sc 18%"}, {"frequency_cm-1": 350, "symmetry": "Ag", "relative_intensity": null, "raman_active": true, "kinetic_energy": "O 93%"}, {"frequency_cm-1": 357, "symmetry": "Au (∥ b)", "relative_intensity": 0, "raman_active": false, "kinetic_energy": "O 64%, Sc 23%"}, {"frequency_cm-1": 373, "symmetry": "Bu (⊥ b)", "relative_intensity": 36, "raman_active": false, "kinetic_energy": "O 64%, Sc 20%"}, {"frequency_cm-1": 374, "symmetry": "Bg", "relative_intensity": null, "raman_active": true, "kinetic_energy": "O 90%"}, {"frequency_cm-1": 380, "symmetry": "Bu (⊥ b)", "relative_intensity": 22, "raman_active": false, "kinetic_energy": "O 53%, Sc 32%"}, {"frequency_cm-1": 390, "symmetry": "Bu (⊥ b)", "relative_intensity": 41, "raman_active": false, "kinetic_energy": "O 79%"}, {"frequency_cm-1": 417, "symmetry": "Ag", "relative_intensity": null, "raman_active": true, "kinetic_energy": "O 100%"}, {"frequency_cm-1": 420, "symmetry": "Au (∥ b)", "relative_intensity": 3, "raman_active": false, "kinetic_energy": "O 74%"}, {"frequency_cm-1": 421, "symmetry": "Bg", "relative_intensity": null, "raman_active": true, "kinetic_energy": "O 98%"}, {"frequency_cm-1": 421, "symmetry": "Bu (⊥ b)", "relative_intensity": 2, "raman_active": false, "kinetic_energy": "O 82%"}, {"frequency_cm-1": 424, "symmetry": "Ag", "relative_intensity": null, "raman_active": true, "kinetic_energy": "O 100%"}, {"frequency_cm-1": 450, "symmetry": "Bg", "relative_intensity": null, "raman_active": true, "kinetic_energy": "O 100%"}, {"frequency_cm-1": 458, "symmetry": "Au (∥ b)", "relative_intensity": 2, "raman_active": false, "kinetic_energy": "O 79%, Sc 17%", "motion": "stretches Sc–O"}, {"frequency_cm-1": 544, "symmetry": "Bu (⊥ b)", "relative_intensity": 11, "raman_active": false, "kinetic_energy": "O 93%", "motion": "stretches Os–O"}, {"frequency_cm-1": 551, "symmetry": "Au (∥ b)", "relative_intensity": 100, "raman_active": false, "kinetic_energy": "O 96%", "motion": "stretches Os–O"}, {"frequency_cm-1": 565, "symmetry": "Au (∥ b)", "relative_intensity": 0, "raman_active": false, "kinetic_energy": "O 93%", "motion": "stretches Os–O"}, {"frequency_cm-1": 565, "symmetry": "Bu (⊥ b)", "relative_intensity": 90, "raman_active": false, "kinetic_energy": "O 96%", "motion": "stretches Os–O and Sc–O"}, {"frequency_cm-1": 569, "symmetry": "Bu (⊥ b)", "relative_intensity": 86, "raman_active": false, "kinetic_energy": "O 95%", "motion": "stretches Os–O"}, {"frequency_cm-1": 577, "symmetry": "Au (∥ b)", "relative_intensity": 0, "raman_active": false, "kinetic_energy": "O 89%", "motion": "stretches Os–O"}, {"frequency_cm-1": 613, "symmetry": "Bg", "relative_intensity": null, "raman_active": true, "kinetic_energy": "O 100%", "motion": "stretches Os–O and Sc–O"}, {"frequency_cm-1": 614, "symmetry": "Ag", "relative_intensity": null, "raman_active": true, "kinetic_energy": "O 100%", "motion": "stretches Os–O and Sc–O"}, {"frequency_cm-1": 621, "symmetry": "Ag", "relative_intensity": null, "raman_active": true, "kinetic_energy": "O 100%", "motion": "stretches Os–O and Sc–O"}, {"frequency_cm-1": 731, "symmetry": "Bg", "relative_intensity": null, "raman_active": true, "kinetic_energy": "O 99%", "motion": "stretches Os–O and Sc–O"}, {"frequency_cm-1": 757, "symmetry": "Bg", "relative_intensity": null, "raman_active": true, "kinetic_energy": "O 100%", "motion": "stretches Os–O and Sc–O"}, {"frequency_cm-1": 789, "symmetry": "Ag", "relative_intensity": null, "raman_active": true, "kinetic_energy": "O 100%", "motion": "stretches Os–O and Sc–O"}]}, "structure": {"cell": {"a": 5.449, "b": 5.615, "c": 9.495, "beta": 124.85}, "sites": [["Ca", "4e", 0.2627, 0.0529, 0.7497], ["Sc", "2a", 0, 0, 0], ["Os", "2d", 0.5, 0, 0.5], ["O", "4e", 0.1652, 0.0299, 0.2581], ["O", "4e", 0.2573, 0.6963, 0.0476], ["O", "4e", 0.3579, 0.2118, 0.0501]], "relaxed_in": "r²SCAN", "starting_structure": "a calculated one from the Materials Project"}, "ground_state": {"method": "r²SCAN", "program": "dft", "energy_above_hull_meV_per_atom": 0, "magnetic_order": "antiferromagnetic"}, "notes_on_the_results": {"notes": ["The second strongest line, at 565 cm⁻¹, is 90% as strong as the strongest, so a small error could make them change places.", "The Born charges, as means over directions and each element's atoms, are 2.44 for Ca, 5.10 for Sc, 5.83 for Os and −2.63 for O. A line's dipole needn't follow from the mean Born charges, since their principal values run from −4.57 to −1.56 for O.", "The remaining notes are on the crystal's structure and ground state.", "Without a U, the gap in r²SCAN of a compound with moments on an open d shell can be several times too narrow."]}, "run_times": {"this_property": ["r²SCAN finite-difference Γ-point phonons with their ground state (20 atoms, 96 k-points, spin-polarised): 11 min on 16 vCPUs (AMD EPYC).", "r²SCAN single point with Berry-phase polarisation, 31 runs (20 atoms, 245 k-points, spin-polarised): 17 to 85 s each on 16 vCPUs, summing to 24 min.", "HSE06 single point (20 atoms, 36 k-points, spin-polarised): 47 s on 16 vCPUs (AMD EPYC).", "HSE06 DFPT permittivity and Born charges with their ground state (20 atoms, 36 k-points, further k-points of its own for the field's response, spin-polarised): 11 min on 32 vCPUs (AMD EPYC).", "Together these used 15 vCPU-hours."]}}